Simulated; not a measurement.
{"step": "Hf(NH3)* → Hf(NH2)* + H*", "face": "HfN(100)", "about": "Part of a network of reactions for the thermal atomic layer deposition of HfN on itself. The slab was cut from the crystal at rev-vdW-DF2's lattice (a = 4.529 Å), and is 6.9 Å thick, with its lowest 50% of atoms held and Hf and N outermost. In rev-vdW-DF2 it had the lowest surface energy of 6 endings with the film's own formula, of 6 low-index faces that aren't polar, each in its smallest cell. In rev-vdW-DF2's tests of this slab with Cl, CO and an adatom, a finer k-mesh than the energies' moved an energy of adsorption by up to 0.02 eV (1.1%), a wider cell (where the site was the same) by 0.01 eV (0.6%), and more held layers by 0.07 eV (3.0%), where the percentages are of those energies' mean size. Its low work function can bring the program's warning of density in the vacuum, but 7.5 Å more vacuum moved the energies of NH₃, NH₂ and Br by at most 0.001 eV (0.1% of their binding). Vibrations are taken on a rigid slab, so by the reduced mass the stretch of a bond to one of its N, other than H's, can be a quarter or more too low.", "method": "Plane-wave PAW DFT in our DFT code. rev-vdW-DF2 made the structures and vibrations, from starts that learned potentials proposed, and r²SCAN+rVV10, optB88-vdW and RPBE are single points on those structures. optB88-vdW is close kin to rev-vdW-DF2, so their agreement shows little, and RPBE has no dispersion, so it binds large fragments too weakly. A star marks what is adsorbed. Each fragment is alone in its cell on a clean face, where a film that grows is crowded and rough. Energies are electronic, with no zero-point energy unless they say so. The slab is Hf40N40, with its lowest 40 atoms held, in a cell of 1.03 nm² by 25 Å, with a dipole correction. Its k-mesh is 2×2 shifted for structures and 3×3 for energies, which are extrapolated from a Gaussian smearing of 0.2 eV. Each energy had a search for lower electronic states. rev-vdW-DF2's also tested for a magnet, and the other methods have spin only where it found one. Wavenumbers are with the slab held still, so by the reduced mass the stretch of a bond to one of its atoms is too low, by up to about half where that atom is much the lighter. Reactants and products are each at their lowest found, and apart, from runs that aren't among those timed here. Atoms count as bonded within 1.22 times the sum of their covalent radii plus 0.1 Å, and hollows of different stacking aren't told apart.", "search": "The learned potential PET-MAD began 18 scans and 40 guesses with the bonds half made, and refined the lowest, which it also tried at 24 other places. Another learned potential climbed from 32 copies of the lowest tops. DFT tried 1 of the lowest paths, and a lower one may exist. Moves between sites and conformers are taken to be faster than the step. One calculator jumped between all these structures, which is the likely cause of any warning on its trajectory's energy.", "known_errors": ["Against 15 barriers of small molecules on Ru, Rh, Ir and NiAl, derived from measurements (three are those of functionals that match molecular beams, one of them RPBE), the mean absolute error was 0.41 eV (46% of the mean size) in rev-vdW-DF2, 0.50 (55%) in r²SCAN+rVV10, 0.35 (39%) in optB88-vdW and 0.16 (18%) in RPBE. On average rev-vdW-DF2 put the 7 from the gas 0.56 eV (77%) too low, the 5 splittings on the surface 0.29 eV (31%) too low and the 3 recombinations 0.28 eV (22%) too high. In rev-vdW-DF2, 29 differences between them of over 0.2 eV (0.87 on average) were 58% off, and 86% had the right sign. So rev-vdW-DF2 missed our pass mark (0.2 eV and 25%, with differences under 50% off and 85% right in sign). RPBE met it. Trends between faces are barely tested. No measured case had a halogen, a precursor or a large ligand, or was on Mo or a silicide.", "In all 26 whole reactions that were checked against tabulated enthalpies (of metal halides, carbonyls and RuO₄), all four methods put the way from the gaseous precursor to the film too far uphill, by a mean 1.6 to 1.9 eV a molecule (47% to 57% of the mean size). Their spread doesn't show this error, and how it's shared among the steps is unknown.", "A random 162 steps were searched again on PET-MAD alone, about three times as hard and from another seed. In rev-vdW-DF2 its top was over 0.1 eV lower (about 14% of a typical barrier) in 24, and that much higher in 11. Only 10 of the lower ones were converged saddles that lead to the products, and those were at most 0.5 eV lower.", "As a test of the program alone, VASP made r²SCAN+rVV10 single points on the same structures for 1099 steps of smaller fragments without spin. Its barriers differed from our DFT code's by a mean 0.004 eV (0.6% of their mean size), and by at most 0.03."], "outcome": "The top is a saddle that was converged on DFT's forces, with a negative curvature along its mode. DFT relaxations from its two sides gave the structures before and after it. Those could stop at 0.05 eV/Å, so either may be a shelf and no true minimum.", "top_above_the_reactants_eV": {"rev-vdW-DF2": 0.33, "r²SCAN+rVV10": 0.34, "optB88-vdW": 0.32, "RPBE": 0.36, "range": "0.04 eV, 12% of their mean size (0.02 eV without RPBE)"}, "reaction_energy_eV": {"rev-vdW-DF2": -1.42, "r²SCAN+rVV10": -1.64, "optB88-vdW": -1.55, "RPBE": -1.24, "range": "0.40 eV, 27% of their mean size (0.22 eV without RPBE)", "signs": "agree"}, "rates": {"about": "By transition-state theory, at kT/h over the highest in free energy of the top and the two sides, with no tunnelling, diffusion or count of equivalent paths. Where two fragments meet, a constant is per site, and is to be multiplied by both coverages. The adsorbate's atoms vibrate harmonically on a rigid slab, with imaginary modes and those under 50 cm⁻¹ raised to that, which understates the entropy of what is loosely bound.", "°C": [200, 300, 400], "forward": {"rev-vdW-DF2_zero_point_change_to_the_top_eV": -0.17, "rev-vdW-DF2_prefactor_over_the_top_at_300_°C_per_s": "1.3e+12", "log10_rate_constant_per_s": {"rev-vdW-DF2": [10.4, 10.7, 11.0], "r²SCAN+rVV10": [10.3, 10.6, 10.9], "optB88-vdW": [10.5, 10.8, 11.0], "RPBE": [10.1, 10.5, 10.7], "range": [0.4, 0.3, 0.3], "range_without_RPBE": [0.2, 0.2, 0.1]}}, "backward": {"rev-vdW-DF2_zero_point_change_to_the_top_eV": 0.0, "rev-vdW-DF2_prefactor_over_the_top_at_300_°C_per_s": "3.3e+13", "log10_rate_constant_per_s": {"rev-vdW-DF2": [-5.1, -1.8, 0.5], "r²SCAN+rVV10": [-7.6, -3.9, -1.2], "optB88-vdW": [-6.5, -2.9, -0.5], "RPBE": [-3.4, -0.4, 1.7], "range": [4.2, 3.5, 2.9], "range_without_RPBE": [2.5, 2.1, 1.7]}}}, "in_rev-vdW-DF2": {"apart": {"Hf(NH3)*": "Hf to 4 Hf and 1 N", "Hf(NH2)*": "Hf to 4 Hf and 1 N; N to 1 Hf", "H*": "H to 1 Hf"}, "along_the_path": {"before": {"eV_against_the_top_on_the_structures_mesh": -0.31, "parting_N2–H5_Å": 1.03, "bonded": "Hf to 4 Hf and 1 N"}, "top": {"eV_against_the_top_on_the_structures_mesh": 0.0, "parting_N2–H5_Å": 1.3, "bonded": "Hf to 4 Hf and 1 N"}, "after": {"eV_against_the_top_on_the_structures_mesh": -2.02, "parting_N2–H5_Å": 3.55, "bonded": "Hf to 4 Hf and 1 N; H to 1 Hf"}}, "at_the_top": {"bonds_to_the_slab_Å": {"Hf1–N(s)": [2.13], "Hf1–Hf(s)": [3.01, 3.11, 3.12, 3.23]}, "own_bonds_Å": {"Hf1–N2": 2.19, "N2–H3": 1.02, "N2–H4": 1.02, "Hf1–H5": 2.05, "N2–H5": 1.3}, "bader_charge_e": 0.21, "bader_charges_e": {"Hf1": 0.65, "N2": -1.17, "H3": 0.36, "H4": 0.36, "H5": 0.0}, "work_function_eV": {"clean": 2.87, "with_it": 2.73}, "d_band_centre_of_the_bonded_atoms_when_clean_eV": 1.44, "moment_of_the_cell_μB": 0.57, "largest_move_of_a_slab_atom_Å": 0.13, "wavenumbers_cm-1": "1197i 43 72 73 136 146 313 387 455 726 1143 1378 1507 3362 3457", "structure_Å": "Hf1 0.00 0.00 2.05; N2 1.19 -0.65 3.77; H3 1.90 -0.09 4.26; H4 1.11 -1.56 4.23; H5 1.74 -0.91 2.62; Hf(s) 0.90 2.14 -0.04; Hf(s) 1.96 -0.98 -0.03; Hf(s) -2.19 1.10 -0.05; Hf(s) -1.17 -1.99 -0.04; N(s) -0.11 0.06 -0.08"}}, "run_times": ["a search for a fragment's poses with the learned potential PET-MAD (85 atoms): 182 s on 16 vCPUs (AMD EPYC).", "a search for a step's saddles with the learned potential PET-MAD (85 atoms): 593 s on 16 vCPUs (Intel Xeon).", "rev-vdW-DF2 search for a saddle and its ends in our DFT code, with the learned potential PET-MAD choosing the steps (85 atoms): 4,532 s on 16 vCPUs (Intel Xeon).", "rev-vdW-DF2 relaxation of a slab in our DFT code (80 atoms): 41 s on 16 vCPUs (AMD EPYC).", "rev-vdW-DF2 single point on a slab in our DFT code, with a search for lower electronic states, 3 runs (80 to 85 atoms): 50 to 1,150 s each on 16 vCPUs (AMD EPYC, Intel Xeon).", "r²SCAN+rVV10 single point on a slab in our DFT code, with a search for lower electronic states, 2 runs (80 to 85 atoms): 185 to 1,298 s each on 16 vCPUs (AMD EPYC).", "optB88-vdW single point on a slab in our DFT code, with a search for lower electronic states, 2 runs (80 to 85 atoms): 68 to 849 s each on 16 vCPUs (AMD EPYC, Intel Xeon).", "RPBE single point on a slab in our DFT code, with a search for lower electronic states, 2 runs (80 to 85 atoms): 60 to 505 s each on 16 vCPUs (AMD EPYC).", "searches for saddles and their ends with a learned potential, and not DFT (85 atoms): 18 s on one shared H100.", "rev-vdW-DF2 force constants of an adsorbate by finite differences in our DFT code (85 atoms): 1,313 s on 16 vCPUs (AMD EPYC)."]}